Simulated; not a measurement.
{"formula": "Rb2Cu2ScS4", "space_group": "C2/m", "property": "Bader charges", "method": {"name": "r²SCAN, with Bader's analysis of the density", "program": "our DFT code", "known_error": "In our tests on over 100 crystals, our DFT code's and VASP's mean charges of an element differed by 0.01 e in the median, and by about 0.3 e at most, in perchlorates, where our DFT code's match a calculation with all the electrons."}, "notes": ["Sites are numbered by element in the order of the structure's list, and are given only where an element's atoms differ by 0.05 e or more.", "A Bader charge is not an oxidation state: in a salt it's usually smaller, and in an alloy it also counts how the atoms share the space.", "Our own script averages the atoms' charges, and gives any maximum of the density on a bond between two like atoms of a non-metal or metalloid to those atoms.", "Electrons between the atoms, as in an electride, count as an atom's unless the density has a maximum there."], "values": {"mean_charges_e": {"Rb": 0.8, "Cu": 0.54, "Sc": 1.87, "S": -1.14}, "charges_of_unlike_sites_e": {"S1": -1.03, "S2": -1.25}, "mean_basin_volumes_Å3": {"Rb": 25.9, "Cu": 12.5, "Sc": 10.2, "S": 27.7}}, "structure": {"cell": {"a": 14.191, "b": 3.779, "c": 7.748, "beta": 107.87}, "sites": [["Rb", "4i", 0.1316, 0, 0.5524], ["Cu", "4i", 0.3184, 0, 0.0138], ["Sc", "2a", 0, 0, 0], ["S", "4i", 0.1961, 0, 0.1638], ["S", "4i", 0.4785, 0, 0.2149]], "relaxed_in": "r²SCAN", "starting_structure": "a calculated one from the Alexandria database"}, "ground_state": {"method": "r²SCAN", "program": "our DFT code", "energy_above_hull_meV_per_atom": 4, "magnetic_order": "none"}, "run_times": {"this_property": ["Our DFT code, r²SCAN single point with Bader charges (9 atoms, 525 k-points): 17 s on 16 vCPUs (Intel Xeon)."]}}